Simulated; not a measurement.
{"formula": "C4H8Cl2CoO2", "space_group": "C2/c", "property": "magnetic ground state among collinear orders", "method": {"name": "r²SCAN+rVV10", "program": "dft", "known_error": "On insulators without a U in our tests, it told rightly whether a magnet has a net moment or is an antiferromagnet in 124 of 135, missed measured ordered moments by 0.4 μB on average, and gave an order to 9 of 22 that really have none. Its competing phases and elements may have used one too. Put on one zero, their energies agreed within 0.13 meV per atom in nine of ten, but about one magnetic run in fifty ended in another state."}, "notes": ["The moments are spins alone, and a site's is that within a sphere whose radius is about 0.4 of its atom's shortest bond.", "Without a U, the gap in r²SCAN+rVV10 of a compound with moments on an open d shell can be several times too narrow."], "caution": "Some of these results are doubtful; see the notes after them.", "values": {"magnetic_order": "ferromagnetic", "kind_of_order_is_decided_in_this_method": false, "net_moment_μB_per_formula_unit": 3.0, "magnetisation_T": 0.2, "site_moments_μB": {"Co": 2.55, "O": 0.03, "Cl": 0.09}, "list_of_orders": [{"order": "parallel spins", "energy_meV_per_magnetic_atom": 0}, {"order": "spins opposed in none of the Co–Co pairs at 3.52 Å and half at 7.05 Å", "energy_meV_per_magnetic_atom": 0.0}, {"order": "spins opposed in none of the Co–Co pairs at 3.52 Å and all at 7.05 Å", "energy_meV_per_magnetic_atom": 0.0}, {"order": "spins opposed in half of the Co–Co pairs at 3.52 Å and none at 7.05 Å", "energy_meV_per_magnetic_atom": 0.4}, {"order": "spins opposed in all of the Co–Co pairs at 3.52 Å and none at 7.05 Å", "energy_meV_per_magnetic_atom": 0.6}]}, "structure": {"cell": {"a": 8.14, "b": 13.801, "c": 6.37, "beta": 103.77}, "sites": [["Co", "4e", 0, 0.0543, 0.25], ["H", "8f", 0.0495, 0.2467, 0.0378], ["H", "8f", 0.1128, 0.2165, 0.695], ["H", "8f", 0.1267, 0.3922, 0.6164], ["H", "8f", 0.1461, 0.3663, 0.3495], ["C", "8f", 0.0866, 0.2425, 0.5282], ["C", "8f", 0.1697, 0.3389, 0.5154], ["O", "8f", 0.1504, 0.1712, 0.4025], ["Cl", "8f", 0.1772, 0.0589, 0.9861]], "relaxed_in": "r²SCAN+rVV10", "starting_structure": "a measured one from the Crystallography Open Database"}, "ground_state": {"method": "r²SCAN+rVV10", "program": "dft", "energy_above_hull_meV_per_atom": 171}, "notes_on_the_results": {"notes": ["By their coarse meshes of k-points, the list's energies can be several meV off.", "The lowest orders that were compared lie within 1 meV per magnetic atom of each other, so in this method the crystal would order only below about 10 K, if at all, unless other pairs of spins couple more strongly.", "The magnetic order is undecided, since the lowest states are too close to rank with confidence. One of them has opposed spins and no net moment, and the values are for another.", "This is the lowest state found from ten collinear starts. The list's distances and energies, per Co, are from rougher runs with fewer k-points, on the structure relaxed from parallel spins. With the full k-points, and relaxed only where that promised a gain, the best other state lies within 0.1 meV per Co of it. In the rougher runs, an opposed order at +0.7 meV per Co has a gap in r²SCAN+rVV10 that is 0.16 eV wider than parallel spins'. The list leaves out further states, from +0.5 up."]}}